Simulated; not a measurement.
{"material": "amorphous Sb₁₆Ga₁₁Te₅₆.₂Se₁₆.₈", "family": "chalcogenide glasses", "design": {"Ge": 0, "As": 0, "Sb": 16, "Si": 0, "Ga": 11, "chalcogens": {"Te": 77, "Se": 23}}, "nominal_atomic_percent": {"Sb": 16, "Ga": 11, "Te": 56.21, "Se": 16.79}, "method": "One small cell of this glass, which a learned potential quenched from the melt. r²SCAN-D3 in the DFT code relaxed the atoms without spin, in a cell whose volume the potential had set, and HSE06 was run on the result. A gap lies between a cell's highest filled and lowest empty levels at Γ. The gap without tail states leaves about four orbitals per hundred atoms out of each band. The formation energy is from the elements' crystals, with no correction. The quench is many orders of magnitude faster than any real melt's, and the glass has no hydrogen or pores, so a deposited film may be denser or lighter. This composition may crystallise or unmix when it is really melted. In tests r²SCAN-D3 lowered the potential's resting cells by 20 to 75 meV/atom, so the potential's structures are approximate. No glass with Sb and without Ge was compared with measurements. In such selenides this potential has given Sb four Se at 2.72 Å, where measured Ge–Ga–Sb–Se glasses have three at 2.58 Å, so this network may be its artefact.", "check_against_measurements": "None of these values has been checked against measurements.", "atoms_in_the_cell": {"Ga": 9, "Sb": 13, "Se": 13, "Te": 45}, "shows_crystalline_order": false, "formation_energy_ev_per_atom": -0.109, "r2scan_gap_ev": 0.35, "r2scan_gap_without_tail_states_ev": 0.989, "hse06_gap_ev": 0.535, "hse06_gap_without_tail_states_ev": 1.305, "relaxation": {"converged": true, "steps": 30, "energy_change_ev": -2.843, "largest_force_left_ev_per_angstrom": 0.029}, "structure_from_the_learned_potential": {"cubic_cell_side_angstrom": 13.858, "positions_angstrom": {"Ga": [[5.052, 3.178, 2.713], [0.422, 8.575, 10.427], [5.49, 13.232, 1.415], [4.099, 9.273, 1.447], [8.668, 6.783, 4.849], [6.742, 11.774, 10.157], [1.881, 11.802, 13.411], [3.067, 7.327, 8.177], [6.469, 8.024, 9.762]], "Sb": [[2.983, 5.817, 4.31], [13.415, 3.425, 0.962], [7.698, 9.952, 13.416], [8.795, 0.403, 12.167], [7.51, 11.274, 3.786], [11.892, 4.709, 6.396], [3.623, 11.031, 5.391], [12.487, 1.246, 11.014], [2.892, 5.312, 0.284], [0.387, 8.882, 6.304], [5.287, 1.312, 9.277], [12.175, 10.634, 12.997], [7.929, 2.881, 13.632]], "Se": [[4.216, 11.47, 0.277], [5.335, 6.599, 8.19], [2.014, 6.785, 10.251], [8.487, 8.679, 8.614], [12.85, 8.95, 8.512], [1.599, 6.055, 6.631], [5.283, 9.947, 10.459], [5.769, 13.641, 11.416], [12.908, 8.176, 12.403], [5.011, 5.534, 2.097], [2.67, 9.724, 7.663], [4.08, 13.04, 8.044], [5.457, 12.948, 3.798]], "Te": [[5.086, 4.949, 11.713], [7.137, 3.48, 10.455], [12.837, 5.029, 9.115], [6.061, 7.374, 5.063], [0.55, 4.434, 12.399], [10.59, 6.674, 0.524], [6.459, 9.883, 6.245], [12.797, 1.524, 4.192], [2.009, 10.643, 11.019], [12.534, 12.54, 9.826], [10.658, 4.042, 12.95], [3.076, 7.974, 13.289], [1.599, 0.463, 12.707], [10.188, 9.615, 0.991], [6.587, 8.685, 2.01], [5.058, 1.798, 0.458], [1.054, 1.904, 8.388], [8.754, 5.635, 2.388], [9.183, 5.162, 6.848], [9.911, 1.686, 9.777], [9.234, 11.474, 11.0], [10.089, 8.965, 5.028], [10.341, 5.407, 10.237], [2.947, 2.759, 4.354], [1.427, 12.992, 9.107], [1.515, 1.371, 1.46], [8.971, 1.58, 2.176], [9.754, 12.185, 7.278], [4.922, 3.108, 6.428], [11.724, 1.822, 6.738], [11.384, 0.266, 13.432], [10.798, 3.521, 3.282], [0.165, 10.892, 1.23], [10.118, 8.312, 10.537], [13.09, 11.487, 5.639], [1.377, 12.935, 4.862], [8.004, 12.567, 0.871], [12.287, 7.491, 4.316], [3.033, 2.965, 10.042], [6.973, 12.792, 7.694], [2.587, 8.997, 3.599], [9.415, 13.23, 4.758], [7.098, 6.93, 12.093], [0.802, 5.761, 2.353], [6.93, 2.817, 4.509]]}}, "structure_relaxed_by_dft": {"cubic_cell_side_angstrom": 13.858, "positions_angstrom": {"Ga": [[5.046, 2.962, 2.94], [0.196, 8.061, 10.387], [5.246, 12.968, 1.51], [4.018, 8.896, 1.603], [8.621, 6.835, 4.911], [6.82, 11.984, 10.062], [1.943, 11.754, 13.526], [3.085, 7.266, 8.222], [6.469, 8.319, 9.711]], "Sb": [[3.052, 5.861, 4.355], [13.195, 2.561, 0.997], [7.875, 10.44, 13.34], [8.434, 0.746, 12.148], [7.583, 11.367, 3.734], [11.653, 4.559, 6.302], [3.826, 11.139, 5.78], [12.151, 1.634, 10.872], [2.751, 4.924, 0.501], [0.412, 8.73, 6.577], [5.435, 1.775, 9.01], [12.737, 10.418, 12.683], [7.676, 3.372, 13.249]], "Se": [[4.234, 11.106, 0.316], [5.424, 6.848, 8.073], [1.934, 6.519, 10.193], [8.631, 8.666, 8.679], [12.651, 8.795, 8.613], [1.521, 6.16, 6.657], [5.221, 10.275, 10.283], [5.996, 0.018, 11.385], [12.975, 7.792, 12.55], [4.899, 5.24, 2.126], [2.551, 9.656, 7.853], [4.366, 13.141, 7.533], [5.358, 12.873, 3.895]], "Te": [[4.837, 5.591, 11.868], [6.722, 3.948, 10.38], [12.439, 4.882, 9.097], [6.113, 7.71, 4.924], [0.01, 4.229, 12.789], [10.486, 7.304, 0.579], [6.896, 10.291, 6.357], [12.861, 1.28, 4.297], [1.456, 10.413, 11.227], [12.481, 12.814, 9.816], [10.449, 4.253, 12.626], [3.0, 7.625, 13.423], [1.798, 0.26, 12.423], [10.249, 9.999, 1.032], [6.559, 8.487, 2.199], [4.737, 1.582, 0.681], [1.194, 1.793, 8.268], [8.682, 5.89, 2.353], [8.964, 4.977, 6.724], [9.552, 1.57, 9.647], [9.269, 11.573, 11.111], [10.278, 8.786, 5.223], [9.978, 5.545, 10.16], [3.252, 2.591, 4.87], [1.386, 13.012, 9.497], [1.899, 1.07, 1.343], [9.037, 2.071, 1.866], [10.132, 12.258, 6.843], [5.384, 3.488, 6.421], [12.33, 0.459, 6.8], [11.569, 0.581, 13.472], [10.824, 4.079, 2.775], [0.092, 10.974, 1.287], [9.982, 8.468, 10.811], [13.425, 11.584, 5.836], [1.667, 12.687, 4.516], [7.845, 12.896, 0.972], [12.211, 6.908, 4.659], [3.085, 3.078, 9.785], [7.029, 12.987, 7.572], [2.604, 8.779, 3.758], [9.688, 13.165, 4.272], [7.159, 7.155, 12.051], [0.873, 5.218, 2.629], [7.279, 2.686, 4.214]]}}, "run_times": ["a learned potential's quench at 0.5 K/ps in LAMMPS, 4 melts to a run, 4 runs (399 to 400 atoms): 6,013 to 8,375 s each on 4 vCPUs (AMD EPYC).", "a learned potential's quench of 6 small cells in LAMMPS (80 atoms): 199 s on 4 vCPUs (AMD EPYC).", "r²SCAN-D3 relaxation, 6 runs (80 to 82 atoms): 185 to 886 s each on 16 vCPUs (AMD EPYC, Intel Xeon).", "r²SCAN-D3 single point, 6 runs (80 to 82 atoms): 13 to 18 s each on 16 vCPUs (AMD EPYC).", "HSE06 single point, 6 runs (80 to 82 atoms): 31 to 91 s each on 16 vCPUs (AMD EPYC, Intel Xeon)."]}